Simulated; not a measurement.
{"formula": "Zn2SnO4", "space_group": "Cmmm", "property": "point defect", "of": {"defect": "interstitial O"}, "method": {"name": "HSE06 supercell at one k-point, with the atoms held where r²SCAN left them after a search in PBEsol, and corrected for its size", "program": "VASP 6.6.1, with our DFT code for the band gap and the permittivities, and pydefect 0.10.1 for the correction"}, "notes": ["Charges from 0 to −2 were calculated, in a supercell of 63 atoms whose images lie 9.5 Å apart. There, at one mean-value k-point, away from Γ, VASP relaxed nine defect structures with PBEsol, and then, with r²SCAN, the best at each charge that the defect held. A relaxation stops, often at its first step in the second functional, once it is predicted to gain under 4 meV more in the first or 8 meV in the second, and that gain is counted. One that runs out of steps may have up to 50 meV left. The size correction (after Kumagai and Oba) uses a static permittivity of 9 to 41 by axis.", "VASP then ran HSE06 on three of the defect's structures and on the perfect cell, with the atoms held. Those are the states that were stable in r²SCAN or might become so, and the hybrid hasn't tested any other charge. The valence-band top is the perfect cell's highest level, moved by r²SCAN's step from its k-point to the true top, and the gap of 2.5 eV is HSE06's by our DFT code. These values leave out spin–orbit coupling, which hardly changes the ground state's gap.", "Only its likeliest places were calculated, so a lower one may have been missed. Only the nearest neighbours are listed, so longer bonds may be left out.", "The remaining notes are on the crystal's structure and ground state.", "The gap of an oxide of Zn, Cd, In or tetravalent Sn in r²SCAN is often half the real one."], "caution": "Some of these results are doubtful; see the notes after them.", "values": {"host_band_gap_eV": 2.48, "stable_charges": [0, -2], "further_charges_may_be_stable": true, "transition_levels": [{"charges": "0/-2", "above_valence_band_eV": 2.35, "below_conduction_band_eV": 0.13}]}, "structure": {"cell": {"a": 5.701, "b": 8.912, "c": 3.222}, "sites": [["Zn", "4i", 0, 0.163, 0], ["Sn", "2c", 0.5, 0, 0.5], ["O", "4g", 0.2533, 0, 0], ["O", "4j", 0, 0.2759, 0.5]], "relaxed_in": "r²SCAN", "starting_structure": "a guess, made by putting other elements into another crystal's structure, and relaxing or resizing it with learned potentials"}, "ground_state": {"method": "r²SCAN", "program": "our DFT code", "energy_above_hull_meV_per_atom": 51, "magnetic_order": "none"}, "notes_on_the_results": {"notes": ["As the Fermi level rises through the gap, the defect's charge goes from 0 to −2. (0/−2) lies 2.35 eV above the valence-band top and 0.13 eV below the conduction-band bottom. It takes more than one electron at once (negative U), and there the charge −1 lies 0.47 eV higher. No positive state was found to be stable in the gap.", "Counting from the valence-band top, the study from r²SCAN's energies, in the same gap, has (0/−2) at 2.26 eV.", "At a charge of −2, it has 4 Zn at 2.06 to 2.09 Å, 1 Sn at 2.14 Å and 2 O at 2.30 Å. At a charge of 0, it has 1 O at 1.49 Å, and one O atom has moved 0.8 Å away from it.", "At a charge of 0, HSE06 leaves a force of 1.4 eV/Å, net of any in the perfect cell, on an atom, so that state might gain up to some tenths of an eV by relaxing.", "No run was made at a positive charge, since the search stops where PBEsol shows no level of the defect's own for more holes, so such a state isn't ruled out. That near the conduction-band bottom, and at so high a charge, (0/−2) may not lie in the gap at all, given the error of the correction for the cell's size.", "HSE06 often makes so wide a gap too narrow, by a few tenths of an eV or, in the widest, by over 2 eV, so levels may lie further from one edge or both than is given, and one just inside the true gap may be missed.", "The remaining notes are on the crystal's structure and ground state.", "Another structure of this formula, one from the Materials Project in space group Imma, lies 32 meV per atom below the crystal."], "on_the_method": {"known_error": "This sort of defect wasn't checked systematically, but donors' levels deeper than 0.1 eV were 0.3 eV from measured ones on average, and anion vacancies' 0.5 eV."}}, "run_times": {"this_property": ["Our DFT code, r²SCAN single point (7 atoms, 120 k-points): 4 s on 4 vCPUs (AMD EPYC).", "Our DFT code, HSE06 single point with band energies (7 atoms, 225 k-points, bands at 3 k-points): 39 s on 16 vCPUs (AMD EPYC).", "Our DFT code, r²SCAN single point with band energies (7 atoms, 250 k-points, bands at 4 k-points): 6 s on 4 vCPUs (AMD EPYC).", "Our DFT code, r²SCAN DFPT Γ-point phonons, permittivity and Born charges with their ground state (7 atoms, 288 k-points, further k-points of its own for the field's response): 37 s on 16 vCPUs (AMD EPYC).", "pydefect, finite-size charge corrections, 8 runs: 2 to 3 s each on 4 vCPUs (AMD EPYC), summing to 17 s.", "Its runs, timed or not, include those on the perfect crystal, and the semilocal search for the defect's structures."]}}